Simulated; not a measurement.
{"formula": "CsAgCeBr6", "space_group": "P-31c", "property": "effective masses", "method": {"name": "r²SCAN+rVV10 without spin–orbit coupling or phonons, as the bare bands' conductivity masses, averaged over each edge's carriers at 300 K", "program": "The DFT code and BoltzTraP2 26.3.1"}, "notes": ["A carrier's mass is the harmonic mean over directions.", "The distance to the next band is the least at one k-point, among the states within 0.1 eV of the edge.", "A density-of-states mass gives the effective density of states at 300 K, and can lie under the conductivity mass where a band isn't parabolic.", "Values are capped at 50 mₑ. A heavier mass is only rough, and the interpolation's noise can make it far too light.", "Coordinates of k are in the reciprocal axes of the conventional cell.", "The remaining notes are on the crystal's structure and ground state.", "r²SCAN leaves the 4f electron of trivalent Ce at the Fermi level, which can make an insulator a metal. A partly filled 4f shell has several states in r²SCAN, and a calculation can end in one that is up to 0.1 eV per atom above the lowest.", "r²SCAN+rVV10 puts Cu's and Ag's filled d levels too high, so such a compound's gap is typically 1 to 2 eV too narrow, and can close."], "caution": "Some of these results are doubtful; see the notes after them.", "values": {"electron_mass_mₑ": "over 50", "electron_masses_by_direction_mₑ": {"in the ab plane": "over 50", "along c": "over 50"}, "electron_density_of_states_mass_mₑ": 36, "effective_density_of_conduction_states_at_300_K_per_cm3": 5.5e+21, "conduction_bottom_at": "M", "distance_to_the_next_conduction_band_eV": 0.0, "hole_mass_mₑ": 14, "hole_masses_by_direction_mₑ": {"in the ab plane": 11, "along c": 28}, "hole_density_of_states_mass_mₑ": 13, "effective_density_of_valence_states_at_300_K_per_cm3": 1.2e+21, "valence_top_at": "near k = (0.66, −0.32, 0.37)", "distance_to_the_next_valence_band_eV": 0.0}, "structure": {"cell": {"a": 7.044, "c": 16.837}, "sites": [["Cs", "2b", 0, 0, 0], ["Ag", "2c", "1/3", "2/3", 0.25], ["Ce", "2d", "2/3", "1/3", 0.25], ["Br", "12i", 0.0055, 0.3538, 0.6522]], "relaxed_in": "r²SCAN+rVV10", "starting_structure": "a calculated one from the Alexandria database"}, "ground_state": {"method": "r²SCAN+rVV10", "program": "dft", "energy_above_hull_meV_per_atom": 62, "magnetic_order": "none"}, "notes_on_the_results": {"notes": ["The conduction band comes within 0.02 eV of its bottom at a point near k = (0.66, −0.32, 0.37) too.", "Electrons, whose edge lies at M: 5100 mₑ in the ab plane and over 74000 along c, with a harmonic mean of 7400. Their band comes within 0.02 eV of that edge at a point near k = (0.66, −0.32, 0.37), where the gap counts as direct. Their density-of-states mass, with all bands and valleys, is 36.3 mₑ. Two bands meet at the edge, to within 5 meV.", "HSE06 puts the conduction bottom at Γ, so the electrons' masses may differ from these.", "HSE06 puts the valence top at Γ, so the holes' masses may differ from these.", "With spin–orbit coupling the conduction bottom is at Γ, so the electrons' masses may differ from these.", "With spin–orbit coupling the valence top is at Γ, so the holes' masses may differ from these.", "The gap of these bands, 0.73 eV, is well under HSE06's with spin–orbit coupling, 1.69, so their edges may be other states than the real ones, or have other shapes.", "The conduction band may be cerium's 4f, which r²SCAN misplaces.", "The interpolation failed our checks on a uniform k-mesh of 108 points, so these masses are from one of 294, with any finer points near the band edges.", "The remaining notes are on the crystal's structure and ground state.", "Its Ce comes out tetravalent, with no moment, which is doubtful in a compound without N, O, F or Cl: in our tests Ce was trivalent in all 30 such compounds that had a gap and a measured structure, though most of their formulas ask for that. So the real crystal, if it exists, may have moments on Ce, and then a narrower gap or none, whatever the method's usual error."], "on_the_method": {"known_error": "We have no test on bands as narrow as its electrons' and holes', whose masses depend strongly on the functional, and whose real carriers often hop as small polarons."}}, "run_times": {"this_property": ["r²SCAN+rVV10 single point with band energies, 11 runs (18 atoms, 48 k-points): from 6 s (bands at 2 k-points) to 2.0 min (bands at 320 k-points) on 16 vCPUs, summing to 5.8 min.", "BoltzTraP2, band interpolation and Boltzmann transport, 2 runs (18 atoms, 18 bands): 4 s (31 irreducible k-points) and 6 s (313 irreducible k-points) on 4 vCPUs (Intel Xeon).", "Together these used 94 vCPU-minutes."]}}